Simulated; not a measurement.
{"formula": "ZnInAlO4", "space_group": "Cmcm", "property": "shifts of the vibrations at Γ with pressure", "method": {"name": "harmonic modes at Γ, from force constants by perturbation theory in r²SCAN, in cells with 2% less and more volume, with the shape and atoms relaxed", "program": "The DFT code, with our own scripts for the modes and their slopes", "known_error": "In our tests on 14 insulators without moments, half of 62 measured slopes, all under 10 cm⁻¹ per GPa, were met within 0.4, and nine in ten within 1.1."}, "notes": ["A Grüneisen parameter is −d ln ν/d ln V, and a slope is that times the frequency over the bulk modulus, both at zero pressure and 0 K.", "In our tests, two codes' Grüneisen parameters differed by up to 0.15 for lines above 170 cm⁻¹, and mostly by up to 0.4 for those from 90 to 150, and none under 90 was compared. For a line near 90 cm⁻¹ that pressure softens fast, they were −5.9 and −4.4.", "Polar modes are taken at their transverse frequencies.", "The remaining notes are on the crystal's structure and ground state.", "The gap of an oxide of Zn, Cd, In or tetravalent Sn in r²SCAN is often half the real one."], "values": {"highest_mode_slope_cm-1_per_GPa": 5.4, "highest_mode_gruneisen_parameter": 1.18, "least_gruneisen_parameter_of_modes_from_50_cm-1": -3.0, "modes": [{"frequency_cm-1": 80, "symmetry": "B3g", "allowed_in": "Raman", "gruneisen_parameter": -2.6, "slope_cm-1_per_GPa": -1.2, "kinetic_energy_and_motion": "Zn 62%, O 23%, Al 16%"}, {"frequency_cm-1": 109, "symmetry": "B1g", "allowed_in": "Raman", "gruneisen_parameter": 0.9, "slope_cm-1_per_GPa": 0.6, "kinetic_energy_and_motion": "Zn 97%"}, {"frequency_cm-1": 124, "symmetry": "B3u", "allowed_in": "infrared", "gruneisen_parameter": -1.0, "slope_cm-1_per_GPa": -0.7, "kinetic_energy_and_motion": "Zn 59%, O 35%"}, {"frequency_cm-1": 127, "symmetry": "Au", "allowed_in": "neither Raman nor infrared", "gruneisen_parameter": 1.0, "slope_cm-1_per_GPa": 0.7, "kinetic_energy_and_motion": "In 96%"}, {"frequency_cm-1": 130, "symmetry": "B1u", "allowed_in": "infrared", "gruneisen_parameter": 0.1, "slope_cm-1_per_GPa": 0.0, "kinetic_energy_and_motion": "In 59%, Zn 31%"}, {"frequency_cm-1": 160, "symmetry": "Au", "allowed_in": "neither Raman nor infrared", "gruneisen_parameter": -3.0, "slope_cm-1_per_GPa": -2.8, "kinetic_energy_and_motion": "O 99%"}, {"frequency_cm-1": 163, "symmetry": "Ag", "allowed_in": "Raman", "gruneisen_parameter": 0.7, "slope_cm-1_per_GPa": 0.7, "kinetic_energy_and_motion": "Zn 86%"}, {"frequency_cm-1": 164, "symmetry": "B1u", "allowed_in": "infrared", "gruneisen_parameter": 1.0, "slope_cm-1_per_GPa": 1.0, "kinetic_energy_and_motion": "In 79%"}, {"frequency_cm-1": 195, "symmetry": "B3u", "allowed_in": "infrared", "gruneisen_parameter": -0.29, "slope_cm-1_per_GPa": -0.3, "kinetic_energy_and_motion": "O 47%, In 37%, Zn 16%"}, {"frequency_cm-1": 215, "symmetry": "B2u", "allowed_in": "infrared", "gruneisen_parameter": 1.01, "slope_cm-1_per_GPa": 1.3, "kinetic_energy_and_motion": "Zn 63%, In 34%"}, {"frequency_cm-1": 240, "symmetry": "B2u", "allowed_in": "infrared", "gruneisen_parameter": 1.2, "slope_cm-1_per_GPa": 1.7, "kinetic_energy_and_motion": "In 92%"}, {"frequency_cm-1": 243, "symmetry": "B1g", "allowed_in": "Raman", "gruneisen_parameter": 0.76, "slope_cm-1_per_GPa": 1.1, "kinetic_energy_and_motion": "O 62%, Al 38%"}, {"frequency_cm-1": 290, "symmetry": "B1g", "allowed_in": "Raman", "gruneisen_parameter": 2.37, "slope_cm-1_per_GPa": 4.0, "kinetic_energy_and_motion": "O 83%"}, {"frequency_cm-1": 312, "symmetry": "B2u", "allowed_in": "infrared", "gruneisen_parameter": 1.23, "slope_cm-1_per_GPa": 2.2, "kinetic_energy_and_motion": "O 46%, In 27%, Al 22%"}, {"frequency_cm-1": 316, "symmetry": "B2g", "allowed_in": "Raman", "gruneisen_parameter": 1.47, "slope_cm-1_per_GPa": 2.7, "kinetic_energy_and_motion": "O 100%"}, {"frequency_cm-1": 328, "symmetry": "B1u", "allowed_in": "infrared", "gruneisen_parameter": 1.83, "slope_cm-1_per_GPa": 3.5, "kinetic_energy_and_motion": "O 45%, Zn 24%, Al 18%"}, {"frequency_cm-1": 336, "symmetry": "B3u", "allowed_in": "infrared", "gruneisen_parameter": 2.1, "slope_cm-1_per_GPa": 4.1, "kinetic_energy_and_motion": "O 64%, Al 19%, In 17%"}, {"frequency_cm-1": 344, "symmetry": "Ag", "allowed_in": "Raman", "gruneisen_parameter": 1.09, "slope_cm-1_per_GPa": 2.2, "kinetic_energy_and_motion": "O 51%, Al 39%"}, {"frequency_cm-1": 358, "symmetry": "B3g", "allowed_in": "Raman", "gruneisen_parameter": 1.4, "slope_cm-1_per_GPa": 2.9, "kinetic_energy_and_motion": "O 40%, Al 37%, Zn 23%"}, {"frequency_cm-1": 359, "symmetry": "B2g", "allowed_in": "Raman", "gruneisen_parameter": 0.91, "slope_cm-1_per_GPa": 1.9, "kinetic_energy_and_motion": "O 100%"}, {"frequency_cm-1": 364, "symmetry": "B3u", "allowed_in": "infrared", "gruneisen_parameter": 0.31, "slope_cm-1_per_GPa": 0.6, "kinetic_energy_and_motion": "O 64%, Al 32%"}, {"frequency_cm-1": 425, "symmetry": "Ag", "allowed_in": "Raman", "gruneisen_parameter": 1.62, "slope_cm-1_per_GPa": 4.0, "kinetic_energy_and_motion": "O 97%"}, {"frequency_cm-1": 426, "symmetry": "B1g", "allowed_in": "Raman", "gruneisen_parameter": 0.45, "slope_cm-1_per_GPa": 1.1, "kinetic_energy_and_motion": "O 85%, Al 15%"}, {"frequency_cm-1": 427, "symmetry": "Au", "allowed_in": "neither Raman nor infrared", "gruneisen_parameter": 1.51, "slope_cm-1_per_GPa": 3.7, "kinetic_energy_and_motion": "O 98%"}, {"frequency_cm-1": 432, "symmetry": "B1u", "allowed_in": "infrared", "gruneisen_parameter": 1.1, "slope_cm-1_per_GPa": 2.8, "kinetic_energy_and_motion": "O 63%, Al 28%"}, {"frequency_cm-1": 477, "symmetry": "B2u", "allowed_in": "infrared", "gruneisen_parameter": 1.13, "slope_cm-1_per_GPa": 3.1, "kinetic_energy_and_motion": "O 64%, Al 34%"}, {"frequency_cm-1": 511, "symmetry": "B3g", "allowed_in": "Raman", "gruneisen_parameter": 0.94, "slope_cm-1_per_GPa": 2.8, "kinetic_energy_and_motion": "O 94%"}, {"frequency_cm-1": 517, "symmetry": "B3g", "allowed_in": "Raman", "gruneisen_parameter": 1.67, "slope_cm-1_per_GPa": 5.0, "kinetic_energy_and_motion": "O 86%"}, {"frequency_cm-1": 532, "symmetry": "B1u", "allowed_in": "infrared", "gruneisen_parameter": 1.61, "slope_cm-1_per_GPa": 5.0, "kinetic_energy_and_motion": "O 88%"}, {"frequency_cm-1": 549, "symmetry": "Ag", "allowed_in": "Raman", "gruneisen_parameter": 1.06, "slope_cm-1_per_GPa": 3.4, "kinetic_energy_and_motion": "O 78%, Al 20%"}, {"frequency_cm-1": 566, "symmetry": "B2u", "allowed_in": "infrared", "gruneisen_parameter": 1.31, "slope_cm-1_per_GPa": 4.3, "kinetic_energy_and_motion": "O 94%"}, {"frequency_cm-1": 608, "symmetry": "B1g", "allowed_in": "Raman", "gruneisen_parameter": 1.73, "slope_cm-1_per_GPa": 6.1, "kinetic_energy_and_motion": "O 68%, Al 32%; stretches Al–O"}, {"frequency_cm-1": 618, "symmetry": "B3u", "allowed_in": "infrared", "gruneisen_parameter": 1.69, "slope_cm-1_per_GPa": 6.1, "kinetic_energy_and_motion": "O 67%, Al 33%; stretches Al–O"}, {"frequency_cm-1": 682, "symmetry": "B2u", "allowed_in": "infrared", "gruneisen_parameter": 1.53, "slope_cm-1_per_GPa": 6.1, "kinetic_energy_and_motion": "O 90%; stretches Al–O"}, {"frequency_cm-1": 701, "symmetry": "Ag", "allowed_in": "Raman", "gruneisen_parameter": 1.5, "slope_cm-1_per_GPa": 6.1, "kinetic_energy_and_motion": "O 89%; stretches Al–O"}, {"frequency_cm-1": 753, "symmetry": "Ag", "allowed_in": "Raman", "gruneisen_parameter": 1.2, "slope_cm-1_per_GPa": 5.2, "kinetic_energy_and_motion": "O 78%, Al 22%; stretches Al–O"}, {"frequency_cm-1": 775, "symmetry": "B1u", "allowed_in": "infrared", "gruneisen_parameter": 1.3, "slope_cm-1_per_GPa": 5.9, "kinetic_energy_and_motion": "O 64%, Al 36%; stretches Al–O"}, {"frequency_cm-1": 782, "symmetry": "B3g", "allowed_in": "Raman", "gruneisen_parameter": 1.25, "slope_cm-1_per_GPa": 5.7, "kinetic_energy_and_motion": "O 58%, Al 42%; stretches Al–O"}, {"frequency_cm-1": 790, "symmetry": "B2u", "allowed_in": "infrared", "gruneisen_parameter": 1.18, "slope_cm-1_per_GPa": 5.4, "kinetic_energy_and_motion": "O 78%, Al 21%; stretches Al–O"}], "bulk_modulus_GPa": 172, "percent_change_of_axes_for_1_percent_of_volume": {"a": 0.47, "b": 0.28, "c": 0.25}}, "structure": {"cell": {"a": 5.771, "b": 8.797, "c": 6.348}, "sites": [["Zn", "4c", 0, 0.3353, 0.25], ["In", "4a", 0, 0, 0], ["Al", "4c", 0, 0.6494, 0.25], ["O", "8f", 0, 0.2409, 0.5213], ["O", "8g", 0.2355, 0.5143, 0.25]], "relaxed_in": "r²SCAN", "starting_structure": "a calculated one from the Alexandria database"}, "ground_state": {"method": "r²SCAN", "program": "dft", "energy_above_hull_meV_per_atom": 92, "magnetic_order": "none"}, "notes_on_the_results": {"notes": ["A separate calculation of its harmonic spectrum, by frozen waves, found no imaginary mode at its own wavevectors."]}, "run_times": {"this_property": ["r²SCAN relaxation in a fixed cell, 6 runs (14 atoms, 240 k-points): from 6 s (1 step) to 12 s (4 steps) on 16 vCPUs (AMD EPYC), summing to 50 s.", "r²SCAN DFPT Γ-point phonons with their ground state, 3 runs (14 atoms, 90 k-points): 20 to 24 s each on 16 vCPUs (AMD EPYC), summing to 65 s.", "Together these used 31 vCPU-minutes."]}}